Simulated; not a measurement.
{"formula": "YSn3", "space_group": "I4/mmm", "property": "optical response and colour of a metal", "method": {"name": "r²SCAN", "program": "dft", "known_error": "In our tests on 21 metals, its reflectance near 633 nm missed the measured one by 4 percentage points in the median, but by 19 to 28 in copper, TiN and AuAl₂, and in an earlier test by 38 in VN."}, "notes": ["The spectrum is that of independent particles, without local fields or spin–orbit coupling. The free electrons' damping isn't calculated, but taken as 0.1 eV. The transitions between bands are smeared by 0.1 eV, and their lifetimes, which would smooth peaks and dips, are left out.", "A reflectance is a flat surface's at normal incidence, and the colour is that of its mirror reflection in daylight. They and ε are means over polarisations. The film is free-standing and has that mean ε, and the sunlight is AM1.5G. The sphere is far smaller than the wavelength, and a value for a range is a mean over photon energy.", "The lowest plasmon is taken as the first energy at which ε₁ rises through zero with an ε₂ under 2, or under 5 if that zero is sharp. The strongest peak of energy loss can lie far higher. Over 8 eV ε₁ often grazes zero, so the plasmon can be many eV wide, and another zero could have counted. Its energy hasn't been tested against measurement.", "The remaining notes are on the crystal's structure and ground state.", "r²SCAN puts grey tin, the reference for Sn, about 0.1 eV per atom too far below white tin, the metal (against the real difference in Mehl et al., arXiv:2010.07168). So a metal's formation energy can be about 0.1 eV too high for each Sn atom, as our fit to measured intermetallics also finds, with a wide scatter. That changes its energy above the hull only where elemental Sn is a competing phase."], "caution": "The crystal's structure or ground state is in some doubt; see the notes after the results.", "values": {"unscreened_plasma_energy_of_free_electrons_eV": 6.42, "least_unscreened_plasma_energy_over_polarisations_eV": 5.41, "polarisation_of_plasmon_and_onset": "across c", "lowest_plasmon_eV": 13.97, "interband_onset_eV": null, "reflectance_percent": {"450 nm": 70, "550 nm": 71, "633 nm": 73, "650 nm": 73}, "permittivity_at_633_nm": {"ε1": -18, "ε2": 24}, "interband_ε2": {"0.5 eV": 98, "0.75 eV": 73, "1 eV": 64, "1.25 eV": 55, "1.5 eV": 33, "2 eV": 23, "3 eV": 12, "5 eV": 5.0}, "plasmonic_quality_−ε1/ε2_at_633_nm": 0.74, "colour_CIELAB": {"L*": 88, "a*": 0, "b*": 1, "C*": 1}, "sunlight_absorbed_by_an_opaque_piece_percent": 24, "daylight_through_a_10_nm_film_percent": 17, "width_of_hyperbolic_range_eV": 0.0, "absorption_of_a_small_sphere_in_water_um2_per_um3": {"400 to 700 nm": 11, "700 to 1350 nm": 2.4}, "mean_interband_ε2_from_800_to_2500_nm": 63}, "structure": {"cell": {"a": 4.446, "c": 10.584}, "sites": [["Y", "2a", 0, 0, 0], ["Sn", "2b", 0, 0, 0.5], ["Sn", "4d", 0, 0.5, 0.25]], "relaxed_in": "r²SCAN", "starting_structure": "a calculated one from the Alexandria database"}, "ground_state": {"method": "r²SCAN", "program": "dft", "energy_above_hull_meV_per_atom": 109, "magnetic_order": "none"}, "notes_on_the_results": {"notes": ["The free electrons' plasma energy is 6.42 eV (6.9 across c and 5.4 along c). The plasmon is given for light polarised across c, where the crystal conducts best. With the transitions between bands, the lowest plasmon lies at 13.97 eV, where that polarisation's ε₁ rises through zero and ε₂, with the free electrons' part, is 0.14.", "For light polarised across c, the ε₂ of the transitions between bands is already over 1 at 0.3 eV, the lowest energy that is looked at, so no onset is given. A clear window, in which it stays under 1 just above the plasmon, is looked for only where the plasmon lies under 5 eV.", "At 633 nm, depending on the polarisation, it reflects 74% across c and 70% along c, a contrast of 5 points by the unrounded values.", "The absorption of a small sphere of it in water has no strong, clear peak between 0.5 and 5 eV, but rises to 82 μm² per μm³ by 5 eV. The sphere's plasmon needs ε₁ near −3.5 and a small ε₂.", "The remaining notes are on the crystal's structure and ground state.", "Another structure of this formula, one built by analogy with a form of YGe₃, in space group Cmcm, lies 104 meV per atom below the crystal."]}, "run_times": {"this_property": ["r²SCAN single point with independent-particle optics (4 atoms, 576 k-points, 62 bands, k·p interpolation between the k-points): 42 s on 4 vCPUs (Intel Xeon)."]}}